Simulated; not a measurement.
{"title": "A matched pair for the selective deposition of Ru: Ru(tmm)(CO)₃, with Et₂S₂ as the inhibitor, on TiN(100) and on SiO₂", "precursor": "Ru(tmm)(CO)₃ [tricarbonyl(trimethylenemethane)ruthenium]", "inhibitor": "Et₂S₂ [diethyl disulfide]", "series": ["Selective deposition: Ru(tmm)(CO)₃ [tricarbonyl(trimethylenemethane)ruthenium], after each inhibitor, on two surfaces. The first is bare TiN(100), and the second is amorphous SiO₂ with 4.1 OH per nm²"], "method": "Plane-wave PAW DFT, on periodic slabs. Learned potentials quenched any glass and proposed the poses and paths, and r²SCAN+rVV10 refined the lowest, so it gives the structures, bond lengths and charges. The other functionals' energies are single points on those structures, with hybrids only where the slab has a gap. A lower pose or path may exist, and only a few sorts of first reaction were searched. On a layer those were up to three sorts at what is left of the surface, and one attack on the inhibitor.", "known_errors": "Such calculations failed our test of whether they predict a measured selectivity. A kinetic rule, which we fixed beforehand, turned their energies into a call of growth on one surface, on the other, or with no selectivity. It was right for 22 of 50 published cases (44%), where always saying “no selectivity” is right for 25. Of the 25 selective cases it got 6 and had 3 backwards, and it called 9 of the other 25 selective. Where all the functionals agreed it was right for 19 of 38. On 24 further cases it got 11, as does that same guess. This tests the slabs, the energies and that rule together, and says nothing of any one energy's accuracy. The simpler comparisons of rates that are given here weren't tested themselves, and neither they nor the methods' agreement should be read as a forecast of whether or where a film grows. Each surface is one small, ideal patch, which is taken to stay as it is. A rate is that of the most reactive site that was found, however scarce, so a face with few such sites can seem as reactive as one with many. Steps, grain boundaries, dirt, later reactions, the precursor's decomposition in the gas and the growth of nuclei are left out, so a ratio of first steps' rates isn't a film's selectivity. This method's transition states missed our check against measurements: r²SCAN+rVV10 put 18 of 19, mostly of small molecules on silicon and metals, lower against the gas than experiments do, and was off by 0.38 eV on average (76% of their mean size, or 3.7 decades in a rate at 250 °C), and rev-vdW-DF2 by 0.30 eV (59%). A second check judged r²SCAN+rVV10's mean errors by pass marks that we fixed beforehand. Its measurements are mostly of small molecules, and its desorptions mostly of weakly bound ones, near 200 K. The 55 free-energy barriers to desorption from metals were 22% off, mostly too high, which passes, but is no better than guessing one value for all (rev-vdW-DF2 was 30% off, mostly too low, and misses). Without Au and Ag r²SCAN+rVV10's error is 32%, which would miss. The 31 on bare oxides and graphite were 18% off, which passes (rev-vdW-DF2 was 29% off, and misses). The 20 prefactors of desorption were 1.5 decades off, mostly too high, which only just passes, but is no better than guessing one value for all. The 16 free-energy barriers to a first reaction on metals were 26% off, mostly too low, which misses (rev-vdW-DF2 was 26% off, mostly too low, and misses). The 14 free-energy barriers to a layer's decomposition on metals were 51% off, mostly too high, which misses, and is no better than guessing one value for all (rev-vdW-DF2 was 50% off, and misses). The worst was four times too high, in a perfect layer that left its fragments no free site, and 3 more layers gave no value. The 10 chances that a precursor reacts at a collision were 4.2 decades off, too high in 8, which misses, and is no better than guessing one value for all (rev-vdW-DF2 was 4.0 decades off, too high in 8, and misses). About half of those references are our estimates from the dose that saturates a face, whereas the calculation is for its best site. The 12 chances that H₂ or CH₄ reacts at a collision with a metal were 1.6 decades off, too high in 12, which passes (rev-vdW-DF2 was 1.0 decades off, too high in 10, and passes). The 43 full layers' densities were 27% off, which misses. On metals the outcome was right for 42 of 43 molecules that react on heating, and 18 of 27 that leave whole, which misses. Another 5 of its slowest cases hadn't ended. No rate was checked for a precursor of Mo, Ru or Hf, on a native oxide, or for any precursor on a layer. The SiO₂ slab isn't in its lowest form. The values here count from the slab as it was prepared, unless they say otherwise.", "definitions": "Energies are electronic ones, in eV, with no zero-point term. A binding energy, a top and a reaction energy count from the surface and the molecule apart, and are negative where they lie lower. A reaction's top is its highest saddle, or what stands in for one, and its products may lie higher still. Its barrier is that top above the whole molecule's bound state, as it's given. No barrier was searched between that state and the gas or a path's start, so the desorption barrier is taken as the binding's size. A reaction's values are those of the site where its path was followed, and its product may lie lower at another. A table of the fastest reaction's rates takes each method's own fastest at each temperature. But on a layer each reaction's way in from the gas was followed too, and gives the top where it's the harder step. A layer's loss counts from the intact layer, with any co-reactant apart. It's that of one of the better-held molecules, so a weaker one may go sooner, and the last ones later. A method that has no value for it is given r²SCAN+rVV10's in the fates. Those and the uptakes are a freshly dosed layer's, before any co-reactant. A star marks what is bound to the surface, and ·H a molecule or ligand that has taken up a hydrogen.", "rates": {"about": "Rates are by transition-state theory, from each named method's energies on r²SCAN+rVV10's structures, with a value for each temperature. The spread is the range of the methods' logarithms. rev-vdW-DF2 and optB88-vdW are close kin, so their agreement shows little. Gases are ideal, with their translation, rigid rotation, symmetry number and spin. Calculated vibrations are r²SCAN+rVV10's harmonic ones, of the whole molecule and of the surface's light atoms that it engages. A small imaginary one counts as real, and any under 50 cm⁻¹ is raised to that. Estimated vibrations come from a rule of ours, which turns a gas's rigid motions into soft vibrations and is fitted to calculated ones, so their prefactors are only typical ones. On 919 calculated states, most of them outside that fit, it misses the free energy's thermal part by 12% on average (about 13-fold in a rate at 280 °C), and by far more with bulky ligands, so it's shifted to match a like calculated state where there is one. For a bulky precursor that is bonded or reacting on an insulator's layer, that shift instead comes from fits of ours to how tightly its structure is held, made on about 4,000 calculated states. With each face left out in turn, they miss those states' thermal part by 5% on average (about threefold in a rate at 250 °C). They're less sure in the most crowded states, and at a top that is no saddle. On a conductor's layer the same fits are used, and are less sure, since they were made on insulators. They're corrected there by half of their mean miss on the clean face, for that precursor or else for others. Every site is taken to cover 0.2 nm², to match the calculated one, to ignore its neighbours and to trap each molecule that strikes it while it's empty. Desorption follows from that by detailed balance. “At once” marks a constant over kT/h, about 10¹³ s⁻¹, where this theory fails and no spread is given. A reaction's rate is how fast an unreacted site is converted for good, if that were its only reaction. A product can fall back until its by-product leaves, or until a further step uses it up, which is assumed to take a second. Only the time that a site spends unreacted is counted, so a rate can exceed that step's. A reaction with no barrier, whose product lies below the bound molecule, is taken straight from the gas, with no wait as that molecule, so its rate is an upper limit. A layer's group that leaves as a molecule counts as lost only once it's in the gas. The rate includes the wait for a molecule, so it can't exceed the collisions, and methods that all reach that limit may still differ on the barrier. Tunnelling, other conformers and a weakly bound molecule's free gliding are left out, so the spread isn't the whole error. These are single steps on an ideal face, and not rates of growth.", "celsius": [150, 250, 350], "pressures_Pa": {"precursor": 10, "inhibitor": 100}}, "surfaces": {"TiN(100)": {"is": "bare TiN(100)", "work_function_eV": {"r²SCAN+rVV10": 2.79}}, "SiO₂": {"is": "amorphous SiO₂ with 4.1 OH per nm²", "note": "This is one patch of 1.5 nm² of one glass, whose sites differ from each other and from other patches'. It has strained small rings, and hollows about 5 Å deep.", "its_form_here": "These are the values of another form of the surface, 0.02 eV below the prepared one in r²SCAN+rVV10, to which it relaxed once a molecule was taken off.", "slab's_band_edges_from_the_vacuum_eV": {"r²SCAN+rVV10": {"highest_filled": -7.92, "lowest_empty": -1.73}, "HSE06-D3(BJ)": {"highest_filled": -8.86, "lowest_empty": -1.55}}}}, "precursor_on_the_clean_surfaces": {"TiN(100)": {"cell": "1.16 nm², 104 atoms before the gas, 3×3 k-points and 540 eV", "whole_molecule": {"held_by": "2 bonds between its C and the face's Ti and 3 bonds between its O and the face's Ti", "shortest_distances_Å": {"its C to the face's Ti": 2.13, "its O to the face's Ti": 2.13}, "its_most_stretched_bond": "C–O, by 8%", "bader_charge_of_the_bound_molecule_e": -1.15, "binding_energy_eV": {"r²SCAN+rVV10": -1.53, "rev-vdW-DF2": -1.04, "optB88-vdW": -1.26, "spread": "0.49 eV (32%)"}, "vibrations": "calculated", "desorption": {"log10_prefactor_per_second_at_250_C": 19.3, "log10_rate_constant_per_second": {"r²SCAN+rVV10": [1.7, 5.1, 7.4], "rev-vdW-DF2": [7.6, 9.9, 11.4], "optB88-vdW": [5.0, 7.8, 9.6], "spread": [5.9, 4.8, 4.0]}}}, "fastest_reaction_by_r²SCAN+rVV10_at_250_C": {"equation": "Ru(tmm)(CO)₃ → Ru(tmm)(CO)₂* + CO*", "doubts": ["Some of these results are doubtful; see the notes after them."], "sort": "scission of its Ru–CO bond", "lengths_at_its_top_Å": {"Ru–C, parting": 2.74}, "bader_charge_of_the_gas's_atoms_at_its_end_e": -1.15, "reaction_energy_eV": {"r²SCAN+rVV10": -1.75, "rev-vdW-DF2": -1.32, "optB88-vdW": -1.57, "spread": "0.43 eV (25%)"}, "vibrations": "calculated", "log10_prefactor_per_second_at_250_C": 13.1, "notes_on_the_results": {"doubts": ["By r²SCAN+rVV10 at 250 °C its product mostly falls back, so its rate rests on the assumed further step, and would be higher if that is quicker, as when its parts move apart on the metal or one of them desorbs.", "Its reaction energy is that of a lower form of the product, to which no way was calculated."]}}, "other_reactions": [{"equation": "Ru(tmm)(CO)₃ → RuC₇H₆O₃*, with new covalent bonds", "r²SCAN+rVV10": {"reaction_energy_eV": -1.32}, "notes_on_the_results": {"doubts": ["At 250 °C its product mostly falls back."]}}, {"equation": "Ru(tmm)(CO)₃ → C₇H₅O₃Ru* + H*, by C–H scission, with the H going to the face's N", "r²SCAN+rVV10": {"reaction_energy_eV": 0.11}, "notes_on_the_results": {"doubts": ["At 250 °C its product mostly falls back."]}}]}, "SiO₂": {"cell": "1.45 nm², 101 atoms before the gas, 1×1 k-points and 540 eV", "whole_molecule": {"held_by": "1 hydrogen bond between its O and the face's H", "shortest_distances_Å": {"its O to the face's H": 2.04}, "bader_charge_of_the_bound_molecule_e": 0.04, "binding_energy_eV": {"r²SCAN+rVV10": -0.86, "rev-vdW-DF2": -0.73, "optB88-vdW": -1.06, "HSE06-D3(BJ)": -0.93, "ωB97M-V": -0.89, "spread": "0.33 eV (38%)"}, "vibrations": "calculated", "desorption": {"log10_prefactor_per_second_at_250_C": 17.6, "log10_rate_constant_per_second": {"r²SCAN+rVV10": [8.8, 10.5, 11.6], "rev-vdW-DF2": [10.3, 11.7, 12.7], "optB88-vdW": [6.3, 8.5, 9.9], "HSE06-D3(BJ)": [7.9, 9.8, 11.0], "ωB97M-V": [8.4, 10.2, 11.4], "spread": [4.0, 3.2, 2.8]}}}, "fastest_reaction_by_r²SCAN+rVV10_at_250_C": {"equation": "O–H* + Ru(tmm)(CO)₃ → O–Ru(CO)₃(tmm·H)*", "doubts": ["Some of these results are doubtful; see the notes after them."], "sort": "addition of the face's O–H to its tmm ligand and its Ru", "lengths_at_its_top_Å": {"O–H, parting": 1.51, "H–C, forming": 1.3, "Ru–O, forming": 3.41}, "bader_charge_of_the_gas's_atoms_at_its_end_e": 0.73, "reaction_energy_eV": {"r²SCAN+rVV10": -1.23, "rev-vdW-DF2": -1.05, "optB88-vdW": -1.39, "HSE06-D3(BJ)": -1.19, "ωB97M-V": -1.33, "spread": "0.34 eV (28%)"}, "vibrations": "calculated", "log10_prefactor_per_second_at_250_C": 12.0, "notes_on_the_results": {"doubts": ["By r²SCAN+rVV10 at 250 °C its product mostly falls back, so its rate rests on the assumed further step, and would be higher if that is quicker.", "Its reaction energy is that of a lower form of the product, to which no way was calculated."]}}, "other_reactions": [{"equation": "Ru(tmm)(CO)₃ → Ru(tmm)(CO)₂* + CO", "doubts": ["Some of these results are doubtful; see the notes after them."], "r²SCAN+rVV10": {"reaction_energy_with_the_by_product_in_the_gas_eV": 0.93}, "notes_on_the_results": {"doubts": ["Its saddle is very loose, or another motion's."]}}]}}, "inhibitor_on_the_clean_surfaces": {"TiN(100)": {"cell": "1.16 nm², 104 atoms before the gas, 3×3 k-points and 510 eV", "whole_molecule": {"held_by": "1 bond between its S and the face's Ti", "shortest_distances_Å": {"its S to the face's Ti": 2.62}, "bader_charge_of_the_bound_molecule_e": -0.09, "binding_energy_eV": {"r²SCAN+rVV10": -1.08, "rev-vdW-DF2": -0.93, "optB88-vdW": -1.09, "spread": "0.16 eV (15%)"}, "vibrations": "calculated", "desorption": {"log10_prefactor_per_second_at_250_C": 17.3, "log10_rate_constant_per_second": {"r²SCAN+rVV10": [5.4, 7.7, 9.2], "rev-vdW-DF2": [7.2, 9.2, 10.4], "optB88-vdW": [5.3, 7.6, 9.2], "spread": [1.9, 1.6, 1.2]}}}, "fastest_reaction_by_r²SCAN+rVV10_at_250_C": {"equation": "Et₂S₂ → C₂H₅S* + C₂H₅S*", "doubts": ["Some of these results are doubtful; see the notes after them."], "sort": "scission of its S–S bond", "bader_charge_of_the_gas's_atoms_at_its_end_e": -1.18, "reaction_energy_eV": {"r²SCAN+rVV10": -3.01, "rev-vdW-DF2": -2.58, "optB88-vdW": -2.82, "spread": "0.43 eV (14%)"}, "vibrations": "calculated", "notes_on_the_results": {"doubts": ["No barrier was found on the path to its product, so its rate is an upper limit.", "Its reaction energy is that of a lower form of the product, to which no way was calculated."]}}}, "SiO₂": {"cell": "1.45 nm², 101 atoms before the gas, 1×1 k-points and 540 eV", "whole_molecule": {"held_by": "2 hydrogen bonds between its S and the face's H", "shortest_distances_Å": {"its S to the face's H": 2.28}, "bader_charge_of_the_bound_molecule_e": 0.09, "binding_energy_eV": {"r²SCAN+rVV10": -1.04, "rev-vdW-DF2": -1.01, "optB88-vdW": -1.28, "HSE06-D3(BJ)": -1.19, "ωB97M-V": -1.06, "spread": "0.27 eV (26%)"}, "vibrations": "calculated", "desorption": {"log10_prefactor_per_second_at_250_C": 16.9, "log10_rate_constant_per_second": {"r²SCAN+rVV10": [5.9, 8.1, 9.5], "rev-vdW-DF2": [6.3, 8.4, 9.7], "optB88-vdW": [3.0, 5.7, 7.5], "HSE06-D3(BJ)": [4.1, 6.6, 8.2], "ωB97M-V": [5.7, 7.9, 9.3], "spread": [3.3, 2.7, 2.2]}}}, "reactions": "None was found, of the sorts that are searched."}}, "inhibitor_layers": {"TiN(100)": {"form": "a layer of C₂H₅S from Et₂S₂, held by S–Ti bonds (Et₂S₂ → 2 C₂H₅S*)", "doubts": ["Some of these results are doubtful; see the notes after them."], "molecules_in_the_cell": 5, "molecules_per_nm2": 2.8, "height_Å": 5.3, "bonds_to_the_face": {"S–Ti": {"for_each_molecule": 4.0, "mean_Å": 2.57}}, "share_of_the_face_hidden_from_above": 0.97, "widest_opening_from_above_Å": 0.9, "widest_opening_with_one_missing_Å": 2.7, "energy_of_adding_the_first_eV": {"r²SCAN+rVV10": -2.97, "rev-vdW-DF2": -2.53, "optB88-vdW": -2.76, "spread": "0.44 eV (15%)"}, "loss_by_heat": {"equation": "C₂H₅S* → C₂H₄ + SH*", "doubts": ["Some of these results are doubtful; see the notes after them."], "reaction_energy_with_the_by_product_in_the_gas_eV": {"r²SCAN+rVV10": 1.46, "rev-vdW-DF2": 1.34, "optB88-vdW": 1.39, "spread": "0.12 eV (8%)"}, "vibrations": "calculated and estimated", "log10_rate_per_molecule_per_second": {"rev-vdW-DF2": [-8.0, -3.7, -0.8], "optB88-vdW": [-7.5, -3.3, -0.5]}, "notes_on_the_results": {"doubts": ["The layer is crowded, in that its weakest molecule gains 0.5 eV less than a lone one in r²SCAN+rVV10. Any one molecule's loss can relieve that, so a fast loss may only thin the layer."]}}, "notes_on_the_results": {"doubts": ["The program warned of the cell with 5 molecules (density in vacuum).", "The program warned of the cell with 6 molecules (density in vacuum)."]}}, "SiO₂": {"no_layer": "No layer was built, since by r²SCAN+rVV10 the whole molecule leaves within a second even at 100 °C, and no reaction that was found would leave a lasting product within an hour at 1 kPa and up to 400 °C."}}, "precursor_on_a_full_layer": {"TiN(100)": {"cell": "1.78 nm², with 240 atoms in the slab and its layer, 2×2 k-points and a cutoff of 540 eV", "not_searched": ["The clean face's reaction Ru(tmm)(CO)₃ → C₇H₅O₃Ru* + H*, by C–H scission, with the H going to the face's N wasn't searched here.", "The clean face's reaction Ru(tmm)(CO)₃ → RuC₇H₆O₃*, with new covalent bonds wasn't searched here."], "whole_molecule": {"held_by": "no bond or hydrogen bond, going by distances", "shortest_distances_Å": {"its C to an inhibitor's H": 2.74}, "height_of_its_Ru_above_the_undisturbed_layer's_highest_heavy_atom_Å": 3.0, "bader_charge_of_the_bound_molecule_e": 0.0, "binding_energy_eV": {"r²SCAN+rVV10": -0.49, "rev-vdW-DF2": -0.4, "optB88-vdW": -0.61, "spread": "0.21 eV (43%)"}, "vibrations": "estimated", "desorption": {"log10_rate_constant_per_second": {"r²SCAN+rVV10": ["at once", "at once", "at once"], "rev-vdW-DF2": ["at once", "at once", "at once"], "optB88-vdW": [11.6, 12.8, "at once"]}}}, "fastest_reaction_by_r²SCAN+rVV10_at_250_C": {"equation": "Ru(tmm)(CO)₃ → Ru(tmm)(CO)₂* + CO*", "doubts": ["Some of these results are doubtful; see the notes after them."], "sort": "scission of its Ru–CO bond", "lengths_at_its_top_Å": {"Ru–C, parting": 4.14}, "reaction_energy_eV": {"r²SCAN+rVV10": 0.75, "rev-vdW-DF2": 0.9, "optB88-vdW": 0.62, "spread": "0.28 eV (37%)"}, "vibrations": "estimated", "log10_prefactor_per_second_at_250_C": 12.1, "notes_on_the_results": {"doubts": ["By r²SCAN+rVV10 at 250 °C its product mostly falls back, so its rate rests on the assumed further step, and would be higher if that is quicker."]}}}}, "comparison": {"about": "These are calculated steps on ideal slabs, and no forecast of whether or where a film grows, even where the methods agree. A rule that we built on such steps called 22 of 50 published cases of selective deposition rightly (44%), where always saying “no selectivity” gets 25. What follows comes from the same states as the rates above. The precursor's uptake is how often an empty site gains it for at least a second. Where the bound molecule stays that long, every collision is assumed to count, less any that a calculated saddle before that state turns back. Otherwise it's the collisions times the chance of its likeliest reaction that leaves its central atom there. It has a range where a product can fall back or carry that atom off, or where the whole molecule, if it ignored its neighbours, would fill most sites but leaves within a second, as the further step that uses that state up takes a second or no time. Where r²SCAN+rVV10 has a by-product leave within that second, its calculated exit is the further step, and gives no range. By our own criterion the inhibitor stays where a lone molecule takes the layer's form within 100 s at 100 Pa, and then can't return to the gas within a second. A form that loses an H to a metal, or an acidic one to a bare metallic nitride's N or a metal's adsorbed O (whose hop to the metal is assumed), stays instead unless it's over 0.2 eV uphill in free energy, with that H adsorbed or gone as H₂ at 0.1 Pa, and always where we lack the H's energy. The layer is then taken to be complete, unless heat removes one of its molecules, or takes one over the top of a scission on a metal (other than a β hydrogen's), within a second, which may only thin it, and the precursor then has no rate. Nor has it where a form that wouldn't last crosses such a top, or loses one of two fragments other than H, sooner than it returns to the gas. Otherwise, where no form stays the surface is taken to be clean, though a few molecules may still break there, and where only another form does, whose layer wasn't calculated, the precursor has no rate. A layer is full by our own cut-off on what a further molecule gains, and a missing molecule's site is as it was before the inhibitor came. Further bonds, cross-links and reactions of a molecule's leftover ligands are left out, and only a few sorts of loss were searched. A form that has given off a by-product is assumed not to return, though on a hydroxylated oxide it might, by taking a neighbouring OH's proton.", "the_inhibitor's_fate": {"TiN(100)": {"rev-vdW-DF2": ["stays", "stays", "stays unless it decomposes, but may thin as its last molecule goes back"], "optB88-vdW": ["stays", "stays", "stays unless it decomposes"]}, "SiO₂": {"r²SCAN+rVV10": ["doesn't stay", "doesn't stay", "doesn't stay"], "rev-vdW-DF2": ["doesn't stay", "doesn't stay", "doesn't stay"], "optB88-vdW": ["doesn't stay", "doesn't stay", "doesn't stay"], "HSE06-D3(BJ)": ["doesn't stay", "doesn't stay", "doesn't stay"], "ωB97M-V": ["doesn't stay", "doesn't stay", "doesn't stay"]}}, "log10_of_the_precursor's_uptake_on_TiN(100)_over_that_on_SiO₂": {"without the inhibitor": {"r²SCAN+rVV10": [7.6, "6.8 to 8.0", "3.2 to 9.5"], "rev-vdW-DF2": ["5.3 to 7.1", "2.6 to 7.3", "0.3 to 8.0"], "optB88-vdW": [4.2, "1.8 to 5.7", "-0.4 to 6.8"], "spread": [3.4, 5.0, 3.6]}}, "at_250_C": {"the inhibitor": "By r²SCAN+rVV10, on TiN(100) the inhibitor stays, and on SiO₂ it doesn't stay. On TiN(100) no rate is given for the layer's loss by H₂.", "without the inhibitor": "By r²SCAN+rVV10, on TiN(100) the precursor is taken up by reacting (Ru(tmm)(CO)₃ → Ru(tmm)(CO)₂* + CO*), at about 10^3 s⁻¹, or at about 10^4 s⁻¹ if the product of another path (Ru(tmm)(CO)₃ → RuC₇H₆O₃*, with new covalent bonds), which can fall back, is used up at once. On SiO₂ the precursor is taken up by reacting (O–H* + Ru(tmm)(CO)₃ → O–Ru(CO)₃(tmm·H)*), at about 10^-4 s⁻¹. Its calculated uptake is at least tenfold faster on TiN(100) by all 3 methods."}}, "run_times": {"about": "Measured hours of all the calculations that this pair draws on, most of which other records share. A card is a GPU.", "programs": ["dft", "dft", "PET-MAD-S 1.6.0", "simple-dftd3 1.7"], "r²SCAN+rVV10": {"core_hours": 1733.97}, "rev-vdW-DF2": {"core_hours": 171.29}, "optB88-vdW": {"core_hours": 200.78}, "HSE06-D3(BJ)": {"core_hours": 3.6, "card_hours": 0.05}, "ωB97M-V": {"core_hours": 8.11, "card_hours": 0.13}, "searches, and other runs": {"core_hours": 592.99, "card_hours": 0.18}}}